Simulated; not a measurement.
{"formula": "SrBiS2F", "space_group": "P4/nmm", "property": "vacancy", "of": {"defect": "Bi vacancy", "ends_as": "S on Bi's site beside a vacancy of S", "charge": 0}, "method": {"name": "r²SCAN+rVV10 supercell, relaxed in a fixed cell", "program": "dft", "known_error": "In 25 pure metals the vacancy's energy was 0.3 eV from the measured one on average and up to 1.1 eV off, and five vacancies other than O's in compounds with a gap were 0.2 to 1.1 eV too low; no alloy or metallic compound was checked, and of magnetic compounds only two oxides, whose O vacancies were 0.3 and 0.9 eV too high."}, "notes": ["It is in a supercell of 80 atoms that repeats every 11.4 Å.", "In the compound the chemical potential of Bi is at most its element's, and wherever it is lower, the vacancy costs less by as much.", "Only the neutral defect was calculated, though in a crystal with a gap a charged one may cost less.", "The values leave out spin–orbit coupling.", "The remaining notes are on the crystal's structure and ground state.", "The ground state's two gaps alone don't show whether spin–orbit coupling has inverted the bands.", "Without spin–orbit coupling, the gap in r²SCAN+rVV10 of a compound of Pb, Bi or Po can be far wider than the real one, as it is in PbTe and Bi₂Te₃.", "With spin–orbit coupling a gap in r²SCAN+rVV10 is usually too narrow, unless the bands are inverted, so it needn't be nearer the real one than the gap without."], "caution": "Some of these results are doubtful; see the notes after them.", "structure": {"origin_choice": 2, "cell": {"a": 4.03, "c": 13.905}, "sites": [["Sr", "2c", 0.25, 0.25, 0.1031], ["Bi", "2c", 0.25, 0.25, 0.6315], ["S", "2c", 0.25, 0.25, 0.3891], ["S", "2c", 0.25, 0.25, 0.81], ["F", "2a", 0.75, 0.25, 0]], "relaxed_in": "r²SCAN+rVV10", "starting_structure": "a measured one from the Crystallography Open Database"}, "values": {"formation_energy_with_its_atom_put_in_its_element_eV": 2.81, "the_same_with_no_atom_moved_eV": 4.8, "element_as": "rhombohedral Bi (space group R-3m)", "change_of_net_moment_muB": null}, "ground_state": {"method": "r²SCAN+rVV10", "program": "dft", "energy_above_hull_meV_per_atom": 0, "magnetic_order": "none"}, "notes_on_the_results": {"notes": ["The energy with no atom moved is rough, since it adds the gain by relaxing as found on the relaxation's coarser k-points.", "Relaxing moves the nearest atoms: 5 S by between 2.22 Å inwards and 0.34 Å outwards. One S atom moves into the empty site and leaves its own, so the defect is an antisite beside a vacancy of S. The distances that shorten by 0.4 Å or more, to under 3.6 Å, are 1 S–S from 3.97 to 2.02 Å and 2 S–S from 4.03 to 3.07 Å.", "It has no moment in this cell, where both spins share an odd number of electrons equally, though a lone vacancy would have at least one unpaired. The crystal's gap in r²SCAN+rVV10 is 1.00 eV, and the vacancy leaves 1.0 empty states in it, about 0.4 eV above the valence band (from −0.2 to 0.6 eV in this cell).", "The final run's finer k-points raised the vacancy's energy by 0.24 eV, which is included. The vacancy is set against the supercell relaxed without it, which lies 0.02 eV under the undistorted crystal. A learned potential (PET-OMat) gave DFT its first guess. It also pushed the atoms around this vacancy to look for other minima, and the lowest that it reached in that way led DFT to the form that counts. Such a search can miss a still lower one. Four further starting structures for DFT had a new bond between two of the vacancy's anions, or one anion moved into the empty site. Those gave no clearly lower form. Also relaxed: the same site from a starting structure with bonded anions, 0.21 eV higher (its largest move is S's 1.37 Å and its shortest new contact is S–S at 1.98 Å); the same site from a starting structure with an anion in the empty site, 0.30 eV higher (its largest move is S's 1.15 Å and its shortest new contact is S–S at 2.02 Å); the same site from a starting structure with bonded anions, 1.20 eV higher (its largest move is S's 1.03 Å and its shortest new contact is S–S at 2.10 Å); the same site from the undistorted crystal, 1.65 eV higher."]}, "run_times": {"this_property": ["The learned potential PET-OMat, relaxations of a supercell with a vacancy (79 atoms, 1 defect position): 37 s on 16 vCPUs (Intel Xeon).", "r²SCAN+rVV10 relaxation in a fixed cell, 11 runs (4 k-points): from 35 s (79 atoms, 11 steps) to 2.6 min (79 atoms, spin-polarised, 9 steps) on 16 vCPUs (AMD EPYC), summing to 13 min.", "r²SCAN+rVV10 single point, 13 runs: from 19 s (79 atoms, 4 k-points) to 48 s (79 atoms, 4 k-points, spin-polarised) on 16 vCPUs (AMD EPYC), summing to 7.9 min.", "r²SCAN+rVV10 single point (10 atoms, 64 k-points): 8 s on 4 vCPUs (AMD EPYC).", "r²SCAN+rVV10 single point (79 atoms, 4 k-points, spin-polarised): 4.9 min on 4 vCPUs (Intel Xeon).", "Together these used 6.0 vCPU-hours.", "Its runs, timed or not, include those on the perfect crystal, but not any shared ones behind its element's energy."]}}